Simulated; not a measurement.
{"formula": "Y8CoIn3", "space_group": "P6_3mc", "property": "dilute substitutional solute", "of": {"solute": "Hf"}, "method": {"name": "r²SCAN supercell, relaxed in a fixed cell and corrected for its strain", "program": "dft", "known_error": "In pure non-magnetic metals, plain r²SCAN missed 22 measured heats of solution by 0.13 eV on average and up to 0.5, 32 changes of volume by 0.6 Å³ and up to 3.8, with transition metals' the worst, and 18 bindings with a vacancy by 0.07 eV and up to 0.2, and all three heats at saturation were 0.3 to 0.7 eV too high; no compound was checked; no magnet was checked in this functional."}, "notes": ["An element's sites are numbered in the order in which the structure lists them.", "The remaining notes are on the crystal's structure and ground state.", "r²SCAN can give a metal moments that are too large, or that the real one lacks, and can choose the wrong order."], "caution": "Some of these results are doubtful; see the notes after them.", "values": {"replaces": "Y", "site": ["Y", "2b", "1/3", "2/3", 0.0982], "heat_of_solution_from_its_element_eV": 0.65, "chemical_potential_of_the_replaced_atom_for_that_heat_from_its_element_eV": -0.16, "heat_of_solution_at_saturation_eV": 0.95, "change_of_volume_Å3_per_solute_atom": -9.7, "solute_moment_μB": 0.1}, "structure": {"cell": {"a": 10.382, "c": 7.076}, "sites": [["Y", "2a", 0, 0, 0], ["Y", "2b", "1/3", "2/3", 0.0982], ["Y", "6c", 0.177, 0.823, 0.7787], ["Y", "6c", 0.4647, 0.5353, 0.4868], ["Co", "2b", "1/3", "2/3", 0.7117], ["In", "6c", 0.1636, 0.8364, 0.2383]], "relaxed_in": "r²SCAN", "starting_structure": "a calculated one from the Materials Project"}, "ground_state": {"method": "r²SCAN", "program": "dft", "energy_above_hull_meV_per_atom": 0, "magnetic_order": "antiferromagnetic"}, "notes_on_the_results": {"notes": ["One atom of Hf took the place of one of Y or In or Co in an antiferromagnetic supercell of 48 atoms that repeats every 10.4 Å, and the atoms were relaxed in the fixed cell. Each of 12 unlike sites was calculated.", "Its heat of solution on Y2 is 0.65 eV, counted from hcp Hf (space group P6_3/mmc). That is for the growth of the host that favours the solute most, with a chemical potential, counted from the element at 0 K, of −0.16 eV for Y, in equilibrium with solid Y₃Co₈ (structure by analogy) and solid Y₃In₂ (structure by analogy). The heat would be 0.65 eV on Y2, 0.66 eV on Y3, 0.66 eV on Y3, 0.82 eV on Y4, 0.82 eV on Y4, 1.18 eV on Y1, 1.21 eV on Y1, 1.49 eV on In, 1.51 eV on In, 1.52 eV on Co and 1.56 eV on Co, in the growth that favours each. So those differences needn't be site preferences. The Hf prefers the site of Y2 to that of In by 1.23 eV where the host is grown poorest in Y, the site of Y2 to that of In by 0.68 eV where it is poorest in In, and the site of Y2 to that of Co by 0.70 eV where it is poorest in Co. At saturation the heat on Y2 is 0.95 eV, with chemical potentials, counted from the elements at 0 K, of −0.14 eV for Hf and 0.00 eV for Y, in equilibrium with elemental Y, solid Y₂In from the Materials Project and solid HfCo from the Materials Project. The higher the heat at saturation, the less dissolves.", "With the Hf on Y2, relaxing moves the nearest atoms: 1 Co by 0.15 Å inwards; 3 In by 0.10 Å inwards. The Hf ends 0.11 Å off the site, and as nearest neighbours has 1 Co at 2.48 Å and 3 In at 3.15 Å. By the cell's stress and the host's bulk modulus, each atom of Hf would shrink the crystal by 9.7 Å³, or 35% of a mean atom's volume. The Hf has a moment of 0.14 μB. A real solute's may fluctuate or be screened, which this calculation can't show, and its size and heat depend on it.", "On Y2 the Hf would change the volume by −9.9 Å³, has next to no moment, and has 1 Co at 2.48 Å and 3 In at 3.14 Å. On Y3 it would change the volume by −9.4 Å³, has a moment of 0.13 μB, and has 1 Co at 2.59 Å, 3 In at 3.01 to 3.15 Å and 2 Y at 3.26 Å. On Y3 it would change the volume by −9.4 Å³, has next to no moment, and has 1 Co at 2.59 Å, 3 In at 3.01 to 3.14 Å and 2 Y at 3.26 Å. On Y4 it would change the volume by −9.9 Å³, has a moment of 0.15 μB, and has 1 Co at 2.58 Å, 2 In at 3.20 Å and 2 Y at 3.26 Å. On In it would change the volume by +2.8 Å³, has a moment of 0.55 μB, and has 8 Y at 3.04 to 3.46 Å. On Co it would change the volume by +18.8 Å³, has a moment of 0.83 μB, and has 7 Y at 2.96 to 3.06 Å.", "No site between the atoms was calculated. Each cell was relaxed again after the Hf had been pushed 0.3 Å off its place, so that no symmetry could hold it. That gained no more than 0.02 eV. A lower form may still have been missed. Zero-point motion and the entropy of vibrations are left out.", "Only the neutral solute was calculated. The host's bands only touch or overlap slightly, so the real crystal may have a gap, and a charged solute may then cost less."]}, "run_times": {"this_property": ["Choice of a supercell: 2 s on 16 vCPUs (AMD EPYC).", "r²SCAN single point, 15 runs (48 atoms, 144 k-points, spin-polarised): 3.6 to 20 min each on 16 vCPUs, summing to 2.3 h.", "r²SCAN relaxation in a fixed cell, 36 runs (48 atoms, 18 k-points, spin-polarised): from 89 s (5 steps) to 9.5 min (6 steps) on 16 vCPUs, summing to 2.2 h.", "Together these used 71 vCPU-hours.", "Its runs, timed or not, include those on the perfect crystal, but not any shared ones behind its elements' energies and its competing phases."]}}